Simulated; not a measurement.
{"formula": "Na2CdSnS4", "space_group": "I-4", "property": "an insulator's gap by GW with its levels iterated, and r²SCAN's screening held", "method": {"name": "evGW₀, starting from the crystal as relaxed in r²SCAN+rVV10", "program": "VASP 6.6.1; our DFT code", "as_run": ["evGW₀, by VASP on top of our DFT code's G₀W₀, on the structure that r²SCAN+rVV10 relaxed in our DFT code, without spin–orbit coupling or phonons. The levels in G are iterated, while the orbitals and the screening stay r²SCAN's."], "by_quantity": ["band gap, least direct gap: evGW₀"], "in_general": "The quasiparticle levels are put back into the Green's function until they reproduce themselves, while the orbitals and the screening stay r²SCAN's. That suits s and p semiconductors, and fails where r²SCAN's bands are poor. Spin–orbit coupling and phonons are left out. On nine simple solids it missed measured gaps, with phonons' effect removed, by 0.1 eV on average and 0.4 at worst. Our DFT code calculates the first step and VASP the further cycles. Our own scripts extrapolate the first step in plane waves and k-points, add the cycles' change, and interpolate onto denser bands."}, "notes": ["evGW₀, by VASP on top of our DFT code's G₀W₀, on the structure that r²SCAN+rVV10 relaxed in our DFT code, without spin–orbit coupling or phonons. The levels in G are iterated, while the orbitals and the screening stay r²SCAN's."], "structure": {"cell": {"a": 6.538, "c": 9.685}, "sites": [["Na", "2a", 0, 0, 0], ["Na", "2c", 0, 0.5, 0.25], ["Cd", "2b", 0, 0, 0.5], ["Sn", "2d", 0, 0.5, 0.75], ["S", "8g", 0.2122, 0.2657, 0.6243]], "relaxed_in": "r²SCAN+rVV10", "starting_structure": "a calculated one from the Materials Project"}, "values": {"band_gap_by_evGW₀_in_eV": 3.82, "least_direct_gap_by_evGW₀_in_eV": 3.82}, "notes_on_the_results": {"notes": ["Band gap by evGW₀: 3.82 eV, direct, at Γ.", "Between the two edge states r²SCAN gives a gap of 2.42 eV, one step of GW from it gives 3.60 and evGW₀ gives 3.82.", "One step keeps only the share Z of the correction, 0.76 at the top and 0.81 at the bottom, and iterating the levels restores part of the rest.", "Convergence: the first step is our DFT code's, extrapolated in its k-mesh and basis, with a remainder that is fitted to higher cutoffs in small cells. What the cycles add to it is VASP's, on 8 k-points with the screening cut off at 100 eV. The numerical error is about ±0.08 eV, its largest part from the first step's extrapolations.", "Spin–orbit coupling changes r²SCAN's gap by under 0.02 eV, which isn't included."], "on_the_method": {"caveats": ["The numerical error is about ±0.08 eV, its largest part from the first step's extrapolations."], "uncertainty_of_the_calculation": {"band gap": "0.08 eV"}}}, "run_times": {"this_calculation": ["Our DFT code, G₀W₀@r²SCAN quasiparticle energies with their ground state, 4 runs (8 atoms): from 7 s (4 k-points, 508 bands, 100 eV screening cutoff) to 24 s (16 k-points, 508 bands, 100 eV screening cutoff) on 4 vCPUs (AMD EPYC), summing to 65 s.", "Our DFT code, G₀W₀@r²SCAN quasiparticle energies with their ground state, 2 runs (8 atoms): 26 s (32 k-points, 508 bands, 100 eV screening cutoff) and 43 s (4 k-points, 2,013 bands, 260 eV screening cutoff) on 16 vCPUs.", "Our DFT code, r²SCAN+rVV10 single point with band energies (8 atoms, 48 k-points, bands at 12 k-points): 9 s on 4 vCPUs (AMD EPYC).", "Our DFT code, r²SCAN single point, 2 runs (8 atoms): 8 s (48 k-points) and 17 s (192 k-points) on 4 vCPUs (AMD EPYC).", "Our DFT code, r²SCAN single point with band energies, 2 runs (8 atoms, 48 k-points): 14 s (bands at 5 k-points) and 18 s (bands at 109 k-points) on 4 vCPUs (AMD EPYC).", "Our DFT code, r²SCAN+SOC single point with band energies (8 atoms, 48 k-points, with a search for the band edges over many further k-points): 20 s on 16 vCPUs (AMD EPYC)."]}}